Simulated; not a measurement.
{"formula": "Ba4BiAsO", "space_group": "I4mm", "property": "lattice thermal conductivity", "of": {"temperature_K": 600}, "method": {"name": "the phonons' Boltzmann equation with three-phonon, four-phonon and isotope scattering, and wave-like tunnelling between branches, on forces from r²SCAN+rVV10", "program": "The DFT code, phono3py 4.13 and FourPhonon 1.3, with our own scripts for the force constants", "known_error": "In our tests near 300 K, some in PBEsol, crystals that were too anharmonic for this method or had imaginary modes came out at 0.3 to 4 times the measured value."}, "notes": ["The crystal is taken as perfectly ordered, and any mixing of its elements on one kind of site, as in a solid solution, would usually lower the conductivity, and greatly if their masses differ widely.", "An element's sites are numbered in the order in which the structure lists them.", "Wavevectors q are in the reciprocal axes of the conventional cell.", "The vibrations are calculated without spin–orbit coupling, which can shift them with such heavy atoms.", "The remaining notes are on the crystal's structure and ground state.", "The ground state's two gaps alone don't show whether spin–orbit coupling has inverted the bands.", "Without spin–orbit coupling, the gap in r²SCAN+rVV10 of a compound of Pb, Bi or Po can be far wider than the real one, as it is in PbTe and Bi₂Te₃.", "With spin–orbit coupling a gap in r²SCAN+rVV10 is usually too narrow, unless the bands are inverted, so it needn't be nearer the real one than the gap without."], "caution": "Some of these results are doubtful; see the notes after them.", "structure": {"cell": {"a": 5.169, "c": 18.385}, "sites": [["Ba", "2a", 0, 0, 0], ["Ba", "2a", 0, 0, 0.3566], ["Ba", "4b", 0, 0.5, 0.1608], ["Bi", "2a", 0, 0, 0.8048], ["As", "2a", 0, 0, 0.5341], ["O", "2a", 0, 0, 0.1395]], "relaxed_in": "r²SCAN+rVV10", "starting_structure": "a calculated one, made by putting other elements into a structure from the Materials Project or the Crystallography Open Database and relaxing it with the learned potential PET-OMat"}, "values": {"conductivity_W_per_m_K": null}, "ground_state": {"method": "r²SCAN+rVV10", "program": "dft", "energy_above_hull_meV_per_atom": 0, "magnetic_order": "none"}, "notes_on_the_results": {"notes": ["The conductivity isn't settled, since at 600 K the calculated widths of its phonons are on average 14.8% of their frequencies, and we trust this perturbation theory only up to 8%. Without four-phonon scattering, whose calculated rates are unsure once they are so high, the mean width would be 8.0%. The fitted force constants give no imaginary phonon.", "The solution itself came to 0.45 W/(m K), as a mean over directions. That and the figures below may be far off, and count as no values. In our tests, crystals that were too anharmonic mostly came out at 0.4 to 0.9 times their measured conductivities, but CuI at 4 times. The force constants were fitted to the forces in 148 randomly displaced supercells, with Born charges found by perturbation theory with r²SCAN.", "By direction, the solution came to 0.50 W/(m K) in the plane of a and b, and 0.35 along c.", "The heat capacity is 1.17 MJ/(m³ K). In displacements as large as classical thermal motion's, the cubic forces are 27% of the harmonic ones. The strongest bonds set that figure, which says little of a loosely held atom. Over all the modes, most of which carry little heat, the phonons' widths are on average 14.8% of their frequencies, and would be 8.0% without four-phonon scattering. Four-phonon collisions make 27% of the scattering of those that carry the heat.", "Half of the heat is carried by phonons below 29 cm⁻¹, and nine tenths below 273, in a spectrum that reaches 359 and whose widest gap runs from 170 to 234. Half is carried by free paths of over 3.5 nm, in modes that hold 1.2% of the heat capacity. Half is carried by phonons that are faster than 1.8 km/s, and half by those that live longer than 2.2 ps. These medians follow whichever modes still carry the heat, so more scattering can raise them.", "By frequency, in steps of 50 cm⁻¹ from zero, the shares of the heat are 62, 16, 7, 3, 1, 6 and 5%, with 1% above 350. By branch, counted from the lowest at each wavevector, the first 6 carry 19, 19, 19, 3, 5 and 2%, and the other 15 together 33%.", "These are the 8 modes with the largest shares of the heat on this mesh of 1,350 wavevectors, each with its number of equivalent wavevectors, its frequency, speed and lifetime, and their joint share: branch 3 at q = (1/15, 0, 1/3), ×8, 24 cm⁻¹, 3.1 km/s, 11 ps, 6.5%; branch 1 at q = (1/15, 0, 0), ×4, 8 cm⁻¹, 1.8 km/s, 61 ps, 5.2%; branch 3 at q = (1/15, 0, 0), ×4, 14 cm⁻¹, 3.2 km/s, 12 ps, 3.5%; branch 2 at q = (1/15, 0, 0), ×4, 9 cm⁻¹, 2.0 km/s, 26 ps, 2.7%; branch 1 at q = (1/15, 0, 1/3), ×8, 13 cm⁻¹, 1.8 km/s, 13 ps, 2.6%; branch 1 at q = (1/15, 1/15, 0), ×4, 11 cm⁻¹, 1.8 km/s, 24 ps, 1.9%; branch 2 at q = (1/15, 0, 1/3), ×8, 14 cm⁻¹, 1.8 km/s, 9.1 ps, 1.8%; branch 3 at q = (0, 0, 1/3), ×2, 20 cm⁻¹, 3.3 km/s, 8.2 ps, 1.8%. The modes nearest Γ also stand for the longer waves that the mesh misses, so their shares, and those of the lowest frequencies, depend on the mesh. The four-phonon rates are sampled at random, so the lifetime and share of a mode that is scattered mostly that way can be far off.", "It would be 31% higher without four-phonon scattering, the same with one isotope of each element, and the same by relaxation times. Tunnelling between modes gives 37% of it, or 0.17 W/(m K), which is left out of the shares of the heat above. Our own correction for the longest sound waves, which phono3py's mesh samples poorly, gives 8% of the conductivity. In grains of 100 nm, whose walls scatter every phonon, it is 0.41 W/(m K), or 91% as much. That includes 0.17 W/(m K) of tunnelling, which was calculated again with the walls' scattering added to the modes' widths. Of the heat in those grains, tunnelling aside, half is carried below 41 cm⁻¹ and nine tenths below 281, and the lowest three branches carry 51%. With tunnelling, the conductivity within such a grain is 0.46 W/(m K) along a, 0.46 along b and 0.31 along c. Tunnelling isn't calculated again for the mean values without four-phonon scattering and with one isotope of each element, but is held at 0.17 W/(m K).", "By the fitted force constants, the lowest optical mode at Γ is 42 cm⁻¹, moving the atoms mostly perpendicular to c, with 78% of its kinetic energy on Ba (65% on Ba1) and 20% on Bi; and the lowest mode of the waves that double the cell, at q = (1/2, 1/2, 0), is 23 cm⁻¹, with 97% of its kinetic energy on Ba (53% on Ba1 and 32% on Ba3). Under 40 cm⁻¹ the fit can be off by tens of cm⁻¹, and can hide a weak instability. A mode can be low because its atoms are heavy, so these shares needn't show which atom is held most loosely.", "At 600 K its phonons are strongly damped. Heat then also shifts their frequencies, which is left out, and can change the value by a third or more.", "A separate calculation of its harmonic spectrum, by frozen waves, found no imaginary mode at its own wavevectors."]}, "run_times": {"this_property": ["Drawing of randomly displaced supercells: 1 s on 4 vCPUs (AMD EPYC).", "r²SCAN+rVV10 single point, 120 runs: from 9 s (28 atoms, 2×2×2 k-mesh) to 23 s (35 atoms, 12 k-points) on 16 vCPUs (AMD EPYC), summing to 25 min.", "r²SCAN+rVV10 single point, 32 runs (21 atoms, 12 k-points): 18 to 36 s each on 4 vCPUs (AMD EPYC), summing to 13 min.", "r²SCAN DFPT permittivity and Born charges with their ground state (7 atoms, 100 k-points, 600-point k-mesh for the density and further k-points of its own for the field's response): 81 s on 16 vCPUs (Intel Xeon Platinum 8175M).", "phono3py and FourPhonon, phonon Boltzmann transport with three-phonon scattering and randomly sampled four-phonon processes, after a fit of force constants to given forces (7 atoms, 1,350 three-phonon q-points): 2.5 min on 16 vCPUs (Intel Xeon).", "Together these used 8.5 vCPU-hours."]}}